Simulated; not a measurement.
{"formula": "Ca4InO5", "space_group": "I4/m", "property": "phonon spectrum", "method": {"name": "harmonic phonons by finite displacements in r²SCAN", "program": "Our DFT code for the forces and phonopy 4.13 for the interpolation, with our own scripts for the force constants and sums", "known_error": "In our tests of r²SCAN, 11 of 136 crystals with a measured structure had an imaginary mode, and in 7 crystals whose lowest mode was at 20i to 73i cm⁻¹, VASP's lay within 9 cm⁻¹ of it."}, "notes": ["The force constants are from frozen waves at 4 distinct wavevectors, on a superlattice that is at least 9 Å across.", "The electrons are smeared by 0.15 eV, which weakens any anomaly that comes from the Fermi surface.", "The zone's boundary is listed only where a wave doubles the cell.", "In a metal an imaginary mode can depend on the functional: in our test on a compound without moments, one of about 70i cm⁻¹ in r²SCAN was a real 75 in PBEsol.", "The k-points can move a metal's low modes far: in our tests a denser mesh raised one by half in one metal, and made a large imaginary one real in another.", "The dispersion's lines are in the reciprocal axes of the conventional cell, and run from Γ up to the wave that doubles the primitive cell. A point with * is interpolated, which is least sure for the lowest branches, and can make a real mode imaginary. On a superlattice under 10 Å across, a low mode with * can be off by half or more, as one was in our test of HfVGe.", "A negative frequency is an imaginary one.", "Wavevectors q are in the reciprocal axes of the conventional cell. After ≡ comes the shortest equivalent one."], "caution": "Some of these results are doubtful; see the notes after them.", "structure": {"cell": {"a": 7.665, "c": 4.774}, "sites": [["Ca", "8h", 0.1988, 0.3969, 0], ["In", "2a", 0, 0, 0], ["O", "2b", 0, 0, 0.5], ["O", "8h", 0.1049, 0.6908, 0]], "relaxed_in": "r²SCAN", "starting_structure": "a calculated one from the Alexandria database"}, "values": {"has_imaginary_modes": true, "most_imaginary_frequency_cm-1": -417, "most_imaginary_at": "q = (1/2, 0, 1/2)", "highest_frequency_cm-1": 475, "optical_frequencies_at_gamma_cm-1": [53, 94, 94, 139, 200, 206, 240, 240, 240, 247, 247, 254, 254, 282, 294, 295, 301, 301, 302, 317, 327, 327, 340, 374, 374, 380, 385], "frequencies_at_zone_boundary_cm-1": {"q = (1/2, 0, 1/2)": [-417, 64, 73, 118, 156, 159, 169, 169, 196, 197, 230, 231, 235, 259, 269, 271, 272, 287, 296, 299, 309, 309, 312, 319, 331, 346, 407, 435, 456, 470], "q = (1/2, 1/2, 0)": [55, 58, 99, 101, 110, 127, 162, 167, 175, 193, 202, 225, 238, 243, 243, 261, 272, 276, 285, 291, 301, 309, 310, 310, 328, 348, 351, 375, 406, 475], "q = (0, 0, 1) ≡ (1, 0, 0)": [59, 78, 78, 108, 152, 154, 172, 172, 178, 179, 179, 206, 206, 235, 259, 276, 276, 277, 282, 291, 301, 301, 310, 310, 313, 316, 361, 418, 418, 455]}, "dispersion_cm-1": {"(ζ, 0, 0)": {"ζ = 0": [0, 0, 0, 53, 94, 94, 139, 200, 206, 240, 240, 240, 247, 247, 254, 254, 282, 294, 295, 301, 301, 302, 317, 327, 327, 340, 374, 374, 380, 385], "ζ = 1/2*": [54, 61, 84, 90, 116, 128, 135, 170, 192, 195, 212, 220, 223, 247, 256, 275, 278, 280, 282, 291, 299, 305, 315, 318, 324, 352, 353, 367, 416, 449], "ζ = 1": [59, 78, 78, 108, 152, 154, 172, 172, 178, 179, 179, 206, 206, 235, 259, 276, 276, 277, 282, 291, 301, 301, 310, 310, 313, 316, 361, 418, 418, 455]}, "(ζ, ζ, 0)": {"ζ = 0": [0, 0, 0, 53, 94, 94, 139, 200, 206, 240, 240, 240, 247, 247, 254, 254, 282, 294, 295, 301, 301, 302, 317, 327, 327, 340, 374, 374, 380, 385], "ζ = 1/4*": [46, 49, 66, 85, 95, 119, 135, 184, 202, 203, 227, 229, 242, 248, 258, 265, 271, 281, 291, 294, 297, 303, 318, 324, 328, 347, 350, 364, 398, 443], "ζ = 1/2": [55, 58, 99, 101, 110, 127, 162, 167, 175, 193, 202, 225, 238, 243, 243, 261, 272, 276, 285, 291, 301, 309, 310, 310, 328, 348, 351, 375, 406, 475]}, "(0, 0, ζ)": {"ζ = 0": [0, 0, 0, 53, 94, 94, 139, 200, 206, 240, 240, 240, 247, 247, 254, 254, 282, 294, 295, 301, 301, 302, 317, 327, 327, 340, 374, 374, 380, 385], "ζ = 1/2*": [-396, 52, 52, 119, 123, 123, 181, 183, 183, 200, 211, 217, 217, 222, 287, 293, 293, 295, 306, 306, 307, 313, 316, 316, 320, 334, 436, 436, 439, 460], "ζ = 1": [59, 78, 78, 108, 152, 154, 172, 172, 178, 179, 179, 206, 206, 235, 259, 276, 276, 277, 282, 291, 301, 301, 310, 310, 313, 316, 361, 418, 418, 455]}}, "density_of_states": {"bin_width_cm-1": 25, "percent_of_modes": [0, 0, 5, 3, 4, 4, 6, 8, 6, 7, 6, 12, 16, 6, 2, 2, 3, 3, 3], "percent_imaginary": 3.1}, "mean_frequency_cm-1": null, "zero_point_energy_meV_per_atom": null, "vibrational_entropy_J_per_K_mol_atoms": null, "isochoric_heat_capacity_J_per_K_mol_atoms": null}, "ground_state": {"method": "r²SCAN", "program": "our DFT code", "energy_above_hull_meV_per_atom": 124, "magnetic_order": "none"}, "notes_on_the_results": {"notes": ["The imaginary modes weren't calculated again with more k-points, although too few can make one where the bands are steep.", "There are imaginary modes at 1 of the 4 wavevectors that were calculated. The lowest calculated mode is 417i cm⁻¹ at q = (1/2, 0, 1/2). It has 97% of its kinetic energy on O. O moves furthest. So the crystal, as calculated, would distort at 0 K.", "The sums over the modes don't count as values, since they need every mode to be real. With every imaginary mode, which is 3.1% of all, taken as a real one of the same size, the sums over the zone give a mean frequency of 258 cm⁻¹, a zero-point energy of 47.9 meV per atom, and at 298 K an entropy of 23.8 and a heat capacity of 21.7 J/(K·mol of atoms).", "It's calculated as a metal, without LO–TO splitting, so if the real crystal has a gap, the top of each band of modes may be too low."]}, "run_times": {"this_property": ["Our DFT code, r²SCAN single point, 46 runs: from 14 s (10 atoms, 504 k-points) to 61 s (20 atoms, 252 k-points) on 16 vCPUs (AMD EPYC), summing to 23 min.", "phonopy, phonon spectrum and thermal properties from given force constants (10 atoms): 2 s on 4 vCPUs (AMD EPYC).", "phonopy, phonon density of states from given force constants (10 atoms): 3 s on 4 vCPUs (AMD EPYC).", "phonopy, phonon dispersion from given force constants (10 atoms): 2 s on 4 vCPUs (AMD EPYC).", "Together these used 6.0 vCPU-hours."]}}